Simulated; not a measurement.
{"formula": "BeSiAsP", "space_group": "Cc", "property": "point defect", "of": {"defect": "C on As's site"}, "method": {"name": "DD-RSH-CAM supercell at one k-point, with the atoms held where r²SCAN left them after a search in PBEsol, and corrected for its size", "program": "VASP 6.6.1, with our DFT code for the band gap and the permittivities, and pydefect 0.10.1 for the correction", "known_error": "Four deep acceptors' levels were 0.4 to 1.2 eV deeper than measured."}, "notes": ["Charges from +1 to −1 were calculated, in a supercell of 48 atoms whose images lie 9.8 Å apart. There, at one mean-value k-point, away from Γ, VASP relaxed six defect structures with PBEsol, and then, with r²SCAN, the best at each charge that the defect held. A relaxation stops, often at its first step in the second functional, once it is predicted to gain under 4 meV more in the first or 8 meV in the second, and that gain is counted. One that runs out of steps may have up to 50 meV left. The size correction (after Kumagai and Oba) uses a static permittivity of 10.1 to 10.5 by axis.", "Only the nearest neighbours are listed, so longer bonds may be left out.", "A shallow level's depth isn't the hybrid's own, since the model takes its mass and permittivity from the study in r²SCAN.", "The remaining notes are on the crystal's structure and ground state.", "The gap in r²SCAN is typically 20 to 30% too narrow, by our tests."], "caution": "Some of these results are doubtful; see the notes after them.", "structure": {"cell": {"a": 7.39, "b": 7.39, "c": 6.372, "beta": 125.22}, "sites": [["Be", "4a", 0, 0.133, 0], ["Si", "4a", 0.0134, 0.3807, 0.4999], ["As", "4a", 0.1241, 0.1164, 0.7501], ["P", "4a", 0.1392, 0.3685, 0.2499]], "relaxed_in": "r²SCAN", "starting_structure": "a calculated one from the Open Quantum Materials Database"}, "values": {"host_band_gap_eV": 1.76, "stable_charges": [0, -1], "transition_levels": [{"charges": "0/-1", "above_valence_band_eV": 0.05, "below_conduction_band_eV": 1.71, "kind": "shallow acceptor"}]}, "ground_state": {"method": "r²SCAN", "program": "our DFT code", "energy_above_hull_meV_per_atom": 4, "magnetic_order": "none"}, "notes_on_the_results": {"notes": ["VASP then ran DD-RSH-CAM on two of the defect's structures and on the perfect cell, with the atoms held. Those are the states that were stable in r²SCAN or might become so, and the hybrid hasn't tested any other charge. The valence-band top is the perfect cell's highest level, moved by r²SCAN's step from its k-point to the true top, and the gap of 1.8 eV is DD-RSH-CAM's by our DFT code. DD-RSH-CAM's share of exact exchange falls from 100% at short range to 11% at long range, which is the inverse of the crystal's electronic permittivity, and is half way between at 0.4 Å.", "As the Fermi level rises through the gap, the defect's charge goes from 0 to −1. (0/−1) is shallow: no deeper state of its hole was found, and a hydrogen-like model with a calculated band mass of 0.36 free-electron masses binds it by roughly 0.047 eV. No positive state was found to be stable in the gap.", "Counting from the valence-band top, the study from r²SCAN's energies, in HSE06's gap of 1.7 eV, has (0/−1) shallow, about 0.047 eV from the valence-band top by a hydrogen-like model.", "At a charge of −1, it has 2 Si at 1.89 Å and 2 Be at 1.89 Å, where As had 2 Be at 2.25 Å and 2 Si at 2.35 Å.", "In DD-RSH-CAM some of the charge is in a band at a charge of 0, so that state is left out.", "These further numbers aren't settled. A state at a charge of 0 isn't counted, since some of the charge is in a band. If it is counted, then by DD-RSH-CAM's own states, at 0 and −1, (0/−1) lies 0.30 eV above the valence-band top. The energy of so spread a hole depends on the cell. At its one k-point, the perfect crystal's highest filled level lies 0.22 eV below the valence-band top, and the hole gains up to 0.21 eV by exchange with itself."]}, "run_times": {"this_property": ["Our DFT code, r²SCAN DFPT permittivity and Born charges with their ground state (8 atoms, 147 k-points, 686-point k-mesh for the density and further k-points of its own for the field's response): 62 s on 16 vCPUs (AMD EPYC).", "Our DFT code, RPA@r²SCAN dielectric matrix at one q-point with its ground state (8 atoms, 9 k-points, 1,276 empty bands, 150 eV screening cutoff): 39 s on 16 vCPUs (AMD EPYC).", "Our DFT code, DD-RSH-CAM single point (8 atoms, 5×5×5 k-mesh): 55 s on 16 vCPUs (AMD EPYC).", "Our DFT code, DD-RSH-CAM's screened stand-in single point with band energies, 2 runs (8 atoms, 5×5×5 k-mesh): 66 s (bands at 1 k-point) and 75 s (bands at 2 k-points) on 16 vCPUs (AMD EPYC).", "Our DFT code, r²SCAN single point (8 atoms, 75 k-points): 9 s on 4 vCPUs (AMD EPYC).", "Our DFT code, HSE06 single point with band energies, 2 runs (8 atoms, 5×5×5 k-mesh): 47 s (bands at 1 k-point) and 58 s (bands at 2 k-points) on 16 vCPUs (AMD EPYC).", "Our DFT code, r²SCAN single point with band energies (8 atoms, 128 k-points, bands at 4 k-points): 12 s on 4 vCPUs (AMD EPYC).", "Our DFT code, r²SCAN DFPT Γ-point phonons, permittivity and Born charges with their ground state (8 atoms, 147 k-points, 686-point k-mesh for the density and further k-points of its own for the field's response): 75 s on 16 vCPUs (AMD EPYC).", "pydefect, finite-size charge corrections, 6 runs: 2 to 3 s each on 4 vCPUs, summing to 13 s.", "Its runs, timed or not, include those on the perfect crystal, and the semilocal search for the defect's structures."]}}